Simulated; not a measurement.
{"series": "cyclo[C(CHCH3)CHCHCHCHCH]* + O* → cyclo[C(CHCH2)CHCHCHCHCH]* + OH*, on the clean faces of conductors", "what_changes": "the face", "about": "These values are gathered from the members' own records, and the series may have further members that aren't given here. A pair of members is compared in the methods that have both. The methods disagree on it if two put it in opposite orders, each by more than any stated margin, and it's otherwise too close to tell if one is within that margin. Signs are counted likewise. A percentage is null where the mean size is within the margin. Agreement between methods doesn't show that they're right.", "quantities": [{"quantity": "the reaction's energy, in eV", "methods_and_checks": ["Plane-wave PAW DFT. rev-vdW-DF2 made the structures and vibrations, from starts that learned potentials proposed, and r²SCAN+rVV10, optB88-vdW and RPBE are single points on those structures. optB88-vdW is close kin to rev-vdW-DF2, so their agreement shows little, and RPBE has no dispersion, so it binds large fragments too weakly. A star marks what is adsorbed. Each fragment is alone in its cell on a clean face, where a film that grows is crowded and rough. Energies are electronic, with no zero-point energy unless they say so. Against 9 binding energies of H, O and small molecules on Ru, Rh and Ir, derived from measurements, the mean absolute error was 0.33 eV (29% of the mean size) in rev-vdW-DF2, 0.49 (43%) in r²SCAN+rVV10, 0.33 (29%) in optB88-vdW and 0.29 (25%) in RPBE. In rev-vdW-DF2, all of them were too strong. RPBE's error is mostly that of NH₃ and two alkanes, which it binds too weakly or not at all. In rev-vdW-DF2, 7 differences between them of over 0.2 eV (0.61 on average) were 25% off, and 100% had the right sign. So rev-vdW-DF2 missed our pass mark (0.2 eV and 25%, with differences under 50% off and 85% right in sign). Trends between faces are barely tested. No measured case had a halogen, a precursor or a large ligand, or was on Mo or a compound."], "members": [{"member": "Mo(110)", "rev-vdW-DF2": 0.42, "r²SCAN+rVV10": 0.41, "optB88-vdW": 0.46, "RPBE": 0.51}, {"member": "Mo(111)", "rev-vdW-DF2": 0.31, "r²SCAN+rVV10": 0.2, "optB88-vdW": 0.37, "RPBE": 0.26}, {"member": "Mo(321)", "rev-vdW-DF2": 0.29, "r²SCAN+rVV10": 0.25, "optB88-vdW": 0.35, "RPBE": 0.35}, {"member": "Ru(0001)", "rev-vdW-DF2": 0.37, "r²SCAN+rVV10": 0.35, "optB88-vdW": 0.49, "RPBE": 0.57}, {"member": "Ru(10-11)", "rev-vdW-DF2": 0.04, "r²SCAN+rVV10": -0.06, "optB88-vdW": 0.13, "RPBE": 0.26}], "agreement": {"margin": 0.05, "all methods but RPBE": {"on_each_member's_sign": {"agree": 4, "disagree": 1}, "on_each_pair's_order": {"agree": 8, "disagree": 0, "too_close_to_tell": 2}}, "all methods": {"on_each_member's_sign": {"agree": 4, "disagree": 1}, "on_each_pair's_order": {"agree": 7, "disagree": 1, "too_close_to_tell": 2}}, "r²SCAN+rVV10 against rev-vdW-DF2": {"on_each_member's_sign": {"agree": 4, "disagree": 0, "too_close_to_tell": 1}, "on_each_pair's_order": {"agree": 8, "disagree": 0, "too_close_to_tell": 2}, "mean_difference": -0.056, "mean_absolute_difference_as_percent_of_the_mean_size": 19.6, "mean_absolute_difference_in_changes_between_members_as_percent_of_their_mean_size": 33.3}, "optB88-vdW against rev-vdW-DF2": {"on_each_member's_sign": {"agree": 4, "disagree": 0, "too_close_to_tell": 1}, "on_each_pair's_order": {"agree": 8, "disagree": 0, "too_close_to_tell": 2}, "mean_difference": 0.074, "mean_absolute_difference_as_percent_of_the_mean_size": 25.9, "mean_absolute_difference_in_changes_between_members_as_percent_of_their_mean_size": 22.6}, "RPBE against rev-vdW-DF2": {"on_each_member's_sign": {"agree": 4, "disagree": 0, "too_close_to_tell": 1}, "on_each_pair's_order": {"agree": 7, "disagree": 0, "too_close_to_tell": 3}, "mean_difference": 0.104, "mean_absolute_difference_as_percent_of_the_mean_size": 43.4, "mean_absolute_difference_in_changes_between_members_as_percent_of_their_mean_size": 81.0}}}, {"quantity": "the barrier, as the rise from the reactants to the highest of them, the top and the products, in eV", "methods_and_checks": ["Plane-wave PAW DFT. rev-vdW-DF2 made the structures and vibrations, from starts that learned potentials proposed, and r²SCAN+rVV10, optB88-vdW and RPBE are single points on those structures. optB88-vdW is close kin to rev-vdW-DF2, so their agreement shows little, and RPBE has no dispersion, so it binds large fragments too weakly. A star marks what is adsorbed. Each fragment is alone in its cell on a clean face, where a film that grows is crowded and rough. Energies are electronic, with no zero-point energy unless they say so. Against 15 barriers of small molecules on Ru, Rh, Ir and NiAl, derived from measurements (three are those of functionals that match molecular beams, one of them RPBE), the mean absolute error was 0.41 eV (46% of the mean size) in rev-vdW-DF2, 0.50 (55%) in r²SCAN+rVV10, 0.35 (39%) in optB88-vdW and 0.16 (18%) in RPBE. On average rev-vdW-DF2 put the 7 from the gas 0.56 eV (77%) too low, the 5 splittings on the surface 0.29 eV (31%) too low and the 3 recombinations 0.28 eV (22%) too high. In rev-vdW-DF2, 29 differences between them of over 0.2 eV (0.87 on average) were 58% off, and 86% had the right sign. So rev-vdW-DF2 missed our pass mark (0.2 eV and 25%, with differences under 50% off and 85% right in sign). RPBE met it. Trends between faces are barely tested. No measured case had a halogen, a precursor or a large ligand, or was on Mo or a silicide."], "members": [{"member": "Mo(110)", "rev-vdW-DF2": 1.13, "r²SCAN+rVV10": 1.17, "optB88-vdW": 1.19, "RPBE": 1.2}, {"member": "Mo(111)", "rev-vdW-DF2": 0.79, "r²SCAN+rVV10": 0.81, "optB88-vdW": 0.83, "RPBE": 0.66}, {"member": "Mo(321)", "rev-vdW-DF2": 1.26, "r²SCAN+rVV10": 1.31, "optB88-vdW": 1.3, "RPBE": 1.27}, {"member": "Ru(0001)", "rev-vdW-DF2": 1.54, "r²SCAN+rVV10": 1.62, "optB88-vdW": 1.63, "RPBE": 1.73}, {"member": "Ru(10-11)", "rev-vdW-DF2": 1.25, "r²SCAN+rVV10": 1.3, "optB88-vdW": 1.33, "RPBE": 1.44}], "agreement": {"margin": 0.05, "all methods but RPBE": {"on_each_member's_sign": {"agree": 5, "disagree": 0}, "on_each_pair's_order": {"agree": 9, "disagree": 0, "too_close_to_tell": 1}}, "all methods": {"on_each_member's_sign": {"agree": 5, "disagree": 0}, "on_each_pair's_order": {"agree": 9, "disagree": 0, "too_close_to_tell": 1}}, "r²SCAN+rVV10 against rev-vdW-DF2": {"on_each_member's_sign": {"agree": 5, "disagree": 0}, "on_each_pair's_order": {"agree": 9, "disagree": 0, "too_close_to_tell": 1}, "mean_difference": 0.048, "mean_absolute_difference_as_percent_of_the_mean_size": 4.0, "mean_absolute_difference_in_changes_between_members_as_percent_of_their_mean_size": 8.0}, "optB88-vdW against rev-vdW-DF2": {"on_each_member's_sign": {"agree": 5, "disagree": 0}, "on_each_pair's_order": {"agree": 9, "disagree": 0, "too_close_to_tell": 1}, "mean_difference": 0.062, "mean_absolute_difference_as_percent_of_the_mean_size": 5.2, "mean_absolute_difference_in_changes_between_members_as_percent_of_their_mean_size": 8.6}, "RPBE against rev-vdW-DF2": {"on_each_member's_sign": {"agree": 5, "disagree": 0}, "on_each_pair's_order": {"agree": 9, "disagree": 0, "too_close_to_tell": 1}, "mean_difference": 0.066, "mean_absolute_difference_as_percent_of_the_mean_size": 9.9, "mean_absolute_difference_in_changes_between_members_as_percent_of_their_mean_size": 50.3}}}]}